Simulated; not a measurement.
{"formula": "Fe5Ir3", "space_group": "Cmmm", "property": "relaxed structure and formation energy", "method": {"name": "r²SCAN", "program": "dft", "known_error": "On magnetic metals in our tests, it missed measured formation enthalpies by 0.08 eV per atom and volumes by 2% on average. Its competing phases and elements may have used one too. Put on one zero, their energies agreed within 0.13 meV per atom in nine of ten, but about one magnetic run in fifty ended in another state."}, "notes": ["A learned potential took the relaxation's first steps, and DFT finished it. No distortion of lower symmetry was looked for, except any that an order of spins or orbitals brings, so the crystal may be unstable against one.", "The values with spin–orbit coupling rest on a further run, with no atom moved and the spins started along c. All the others leave it out.", "The hull is built from a list of measured and predicted phases of these elements, in the same method. Most of those were relaxed by a learned potential and then loosely by DFT, which in a few left the potential's cell as it was.", "In our tests the cohesive energies of 22 transition metals missed by 0.4 eV per atom on average, and a compound carries its elements' errors in proportion.", "The states at the Fermi level are averaged over about 0.1 eV.", "A label such as Fe1 counts that element's sites, in the structure's order.", "The formation energy is relative to ferromagnetic bcc Fe and fcc Ir.", "Our list of phases has no other structure of this formula, so none was compared.", "r²SCAN puts the magnetic metals Cr, Fe and Co too low in energy beside many of their compounds, so one that has been made can seem unstable, most of all where that element is among its competing phases. In our tests, the formation energies of CoSb, Co₂P, Zr₂Co, HfCo₂, FeGe, FeSi and Cr₃Si lay about 0.1 to 0.2 eV per atom above measured ones, but those of Pt's alloys with Cr or Fe (CrPt₃, FePt, FePt₃ and Fe₃Pt) lay about as far below.", "The magnetic orders were compared without spin–orbit coupling, which is strong on Ir, and can change which is lowest.", "r²SCAN can give a metal moments that are too large, or that the real one lacks, and can choose the wrong order."], "caution": "Some of these results are doubtful; see the notes after them.", "values": {"formation_energy_eV_per_atom": -0.171, "energy_above_hull_meV_per_atom": 11, "cohesive_energy_eV_per_atom": 5.76, "band_gap_eV": 0.0, "states_at_fermi_level_per_eV_per_atom": 0.3, "unenhanced_sommerfeld_coefficient_mJ_per_K2_per_mol_of_atoms": 0.7, "density_g_per_cm3": 13.46, "volume_Å3_per_atom": 13.2, "magnetic_order": "ferromagnetic", "kind_of_order_is_decided_in_this_method": true, "net_moment_μB_per_formula_unit": 18.48, "formation_energy_with_spin_orbit_eV_per_atom": -0.167, "band_gap_with_spin_orbit_eV": 0.0, "states_at_fermi_level_with_spin_orbit_per_eV_per_atom": 0.31, "dimensions_of_bonding": 3, "is_polar": false, "nearest_neighbours_Å": {"Fe–Fe": 2.55, "Fe–Ir": 2.56}, "neighbours": {"Fe1": "8 Fe (4 at 2.55 and 4 at 2.58 Å) and 6 Ir (2 at 2.97 and 4 at 2.99 Å)", "Fe2": "8 Fe (2 at 2.58, 2 at 2.97 and 4 at 2.98 Å) and 6 Ir at 2.58 Å", "Fe3": "8 Fe (2 at 2.55 and 6 at 2.88 to 3.06 Å) and 6 Ir (2 at 2.56, 2 at 2.60 and 2 at 2.61 Å)", "Ir1": "10 Fe (4 at 2.58, 4 at 2.61 and 2 at 2.97 Å) and 4 Ir at 2.97 Å", "Ir2": "10 Fe (8 at 2.56 to 2.60 and 2 at 2.99 Å) and 4 Ir at 2.97 Å"}, "lowest_mixture_of_other_formulas": [{"formula": "FeIr", "space_group": "Pm-3m", "share_of_atoms": 0.5, "formation_energy_eV_per_atom": -0.2, "structure_is_by_analogy": true}, {"formula": "Fe3Ir", "space_group": "P4/mmm", "share_of_atoms": 0.5, "formation_energy_eV_per_atom": -0.164, "structure_is_by_analogy": true}], "energy_above_that_mixture_meV_per_atom": 11}, "structure": {"cell": {"a": 5.947, "b": 8.428, "c": 4.215}, "sites": [["Fe", "2a", 0, 0, 0], ["Fe", "4e", 0.25, 0.25, 0], ["Fe", "4h", 0.2424, 0, 0.5], ["Ir", "2b", 0.5, 0, 0], ["Ir", "4j", 0, 0.251, 0.5]], "relaxed_in": "r²SCAN", "before_relaxation": {"source": "a calculated one from the Alexandria database", "space_group": "Cmmm", "cell": {"a": 7.334, "b": 7.5, "c": 3.707}, "sites": [["Fe", "2a", 0, 0, 0], ["Fe", "4e", 0.25, 0.25, 0], ["Fe", "4h", 0.2474, 0, 0.5], ["Ir", "2b", 0.5, 0, 0], ["Ir", "4j", 0, 0.2467, 0.5]]}}, "notes_on_the_results": {"notes": ["The crystal's relaxation moved far from the starting structure.", "Its electrons could fill whole bands, but these overlap the next by at least 1.85 eV."]}, "run_times": {"relaxation_and_ground_state": ["The learned potential PET-OMat, first guess at the structure, which DFT may not use (8 atoms): 8 s on 4 vCPUs (Intel Xeon).", "r²SCAN single point, 29 runs: from 7 s (8 atoms, 90 k-points, spin-polarised) to 2.7 min (16 atoms, 256 k-points, spin-polarised, light settings) on 4 vCPUs, summing to 19 min.", "r²SCAN single point (16 atoms, 486 k-points, spin-polarised): 28 s on 16 vCPUs (AMD EPYC).", "r²SCAN relaxation, 4 runs (8 atoms, spin-polarised): from 35 s (360 k-points, 4 steps) to 51 s (441 k-points, 5 steps) on 4 vCPUs, summing to 2.7 min.", "r²SCAN relaxation, 2 runs (spin-polarised): 11 s (8 atoms, 900 k-points, 4 steps) and 37 s (16 atoms, 200 k-points, 6 steps) on 16 vCPUs.", "r²SCAN relaxation (16 atoms, 256 k-points, spin-polarised, 9 steps): 7 s on one H100 GPU.", "r²SCAN single point (8 atoms, 420 k-points, spin-polarised, light settings): 52 s on 4 vCPUs (Intel Xeon 6975P-C).", "r²SCAN single point with band energies (8 atoms, 900 k-points, bands at 346 k-points, spin-polarised): 63 s on 4 vCPUs (Intel Xeon 6975P-C).", "r²SCAN single point with density of states (8 atoms, 216 k-points, 1,728-point k-mesh for the density of states, spin-polarised): 26 s on 4 vCPUs (Intel Xeon 6975P-C).", "r²SCAN+SOC single point with density of states (8 atoms, 216 k-points, 1,728-point k-mesh for the density of states): 78 s on 16 vCPUs (AMD EPYC).", "Together these used 2.3 vCPU-hours and 7 s of an H100."]}}